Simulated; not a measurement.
{"formula": "K4AuBr3", "space_group": "Cmmm", "property": "orbital make-up of the electronic states", "method": {"name": "r²SCAN+rVV10, with Löwdin's projections of the states", "program": "our DFT code", "known_error": "In our tests on 61 crystals, our DFT code and VASP agreed within 0.05 eV on a centre and 1 point on a share nine times in ten, but another choice of orbitals often changes a share by 10 to 60% of itself, and typically moves a centre by 0.1 eV, or by 0.3 for an early metal's d and 0.7 for a metal's p."}, "notes": ["Our DFT code projects the states on free atoms' orbitals, made orthogonal by Löwdin's method, and our own script averages over energy, so counts and shares are approximate.", "A shell's centre is the mean energy of the middle 80% of its filled states, over all its element's atoms, and its marks are the means around their 10% and 90% points. Its count includes its share of the bonds, so a formally empty shell has one too.", "Energies are from the valence-band top, and states are counted down to −12 eV, or −17 for K 3p and Br 4p. A shell may have gaps between its marks, so its centre is a mean and needn't be a level. Weight in a distant band can pull a mark far out, and the centre too.", "The shares of the highest filled and the lowest empty state are means over any states that are degenerate with them. Those within 0.3 eV can differ, since a flatter band nearby can outweigh that state.", "These states are calculated without spin–orbit coupling, which would split Au 5d and Br 4p.", "The remaining notes are on the crystal's structure and ground state.", "In our tests on compounds of Rh, Ir, Pd, Pt or Au with oxygen or a halogen, the gap in r²SCAN+rVV10 was typically 30 to 50% narrower than HSE06's, which may itself be too wide.", "With spin–orbit coupling a gap in r²SCAN+rVV10 is usually too narrow, so it needn't be nearer the real one than the gap without."], "caution": "Some of these results are doubtful; see the notes after them.", "structure": {"cell": {"a": 9.296, "b": 13.107, "c": 4.617}, "sites": [["K", "4g", 0.2471, 0, 0], ["K", "4j", 0, 0.2488, 0.5], ["Au", "2c", 0.5, 0, 0.5], ["Br", "2d", 0, 0, 0.5], ["Br", "4e", 0.25, 0.25, 0]], "relaxed_in": "r²SCAN+rVV10", "starting_structure": "a calculated one from the Alexandria database"}, "values": {"filled_shells": {"K 3p": {"electrons_per_atom": 6.0, "centre_eV": -12.46, "lower_mark_eV": -12.5, "upper_mark_eV": -12.3}, "Au 5d": {"electrons_per_atom": 9.9, "centre_eV": -1.09, "lower_mark_eV": -1.3, "upper_mark_eV": -1.0}, "Br 4p": {"electrons_per_atom": 5.8, "centre_eV": -1.56, "lower_mark_eV": -2.0, "upper_mark_eV": -1.2}}, "shares_within_0.3_eV_of_the_valence_band_top_percent": {"Br 4p": 7, "Au 5d": 1, "the rest": 91}, "shares_within_0.3_eV_of_the_conduction_band_bottom_percent": {"Br 4p": 3, "the rest": 97}, "shares_of_the_highest_filled_state_percent": {"Br 4p": 5, "Au 5d": 2, "the rest": 93}, "shares_of_the_lowest_empty_state_percent": {"Br 4p": 3, "the rest": 97}}, "ground_state": {"method": "r²SCAN+rVV10", "program": "our DFT code", "energy_above_hull_meV_per_atom": 37, "magnetic_order": "none"}, "notes_on_the_results": {"notes": ["The highest energy at which K 3p holds most of the states is −12.16 eV, and the next band begins 9.95 eV above that.", "The rest of the states lies in shells that aren't named, such as most elements' outer s, or in no orbital, as between the atoms. At the valence-band top and conduction-band bottom it is so large that the named shells are a poor description. Most metals' empty p shells aren't projected on, so their neighbours' counts and shares take in part of that weight."]}, "run_times": {"this_property": ["Our DFT code, r²SCAN+rVV10 single point with density of states (8 atoms, 96 k-points, 768-point k-mesh for the density of states): 16 s on 16 vCPUs (Intel Xeon)."]}}